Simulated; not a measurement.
{"formula": "BaNiCuSi", "space_group": "P-6m2", "property": "relaxed structure and formation energy", "method": {"name": "r²SCAN", "program": "dft", "known_error": "On alloys and other crystals with few anions or none in our tests, it missed measured formation enthalpies by 0.05 eV per atom and volumes by 1.5% on average. Its competing phases and elements may have used any of our builds. Put on one zero, their energies agreed within 0.13 meV per atom in nine of ten, but about one magnetic run in fifty ended in another state."}, "notes": ["A learned potential took the relaxation's first steps, and DFT finished it. No distortion of lower symmetry was looked for, except any that an order of spins or orbitals brings, so the crystal may be unstable against one.", "The hull is built from a list of measured and predicted phases of these elements, in the same method. Most of those were relaxed by a learned potential and then loosely by DFT, which in a few left the potential's cell as it was.", "In our tests the cohesive energies of 22 transition metals missed by 0.4 eV per atom on average, and a compound carries its elements' errors in proportion.", "The states at the Fermi level are averaged over about 0.1 eV.", "A label such as Ba1 counts that element's sites, in the structure's order.", "The formation energy is relative to bcc Ba, ferromagnetic fcc Ni, fcc Cu and diamond Si.", "Our list of phases has no other structure of this formula, so none was compared."], "values": {"formation_energy_eV_per_atom": -0.366, "energy_above_hull_meV_per_atom": 38, "cohesive_energy_eV_per_atom": 4.18, "band_gap_eV": 0.0, "states_at_fermi_level_per_eV_per_atom": 0.54, "unenhanced_sommerfeld_coefficient_mJ_per_K2_per_mol_of_atoms": 1.28, "density_g_per_cm3": 5.84, "volume_Å3_per_atom": 20.44, "magnetic_order": "none", "dimensions_of_bonding": 3, "is_polar": false, "nearest_neighbours_Å": {"Ni–Si": 2.37, "Cu–Si": 2.4, "Ba–Ni": 3.1, "Ba–Cu": 3.16}, "neighbours": {"Ba1": "2 Ni at 3.10 Å (180° apart), 6 Cu at 3.41 Å and 6 Si at 3.73 Å", "Ba2": "2 Cu at 3.16 Å, 6 Ni at 3.46 Å, 6 Si at 3.62 Å and 6 Ba at 4.10 Å", "Ni": "3 Si at 2.37 Å, 3 Cu at 2.45 Å and 4 Ba (1 at 3.10 and 3 at 3.46 Å)", "Cu": "3 Si at 2.40 Å, 3 Ni at 2.45 Å and 4 Ba (1 at 3.16 and 3 at 3.41 Å)", "Si": "3 Ni at 2.37 Å, 3 Cu at 2.40 Å and 6 Ba (3 at 3.62 and 3 at 3.73 Å)"}, "lowest_mixture_of_other_formulas": [{"formula": "BaNiSi", "space_group": "C2/m", "share_of_atoms": 0.75, "formation_energy_eV_per_atom": -0.538, "structure_is_from": "our own calculations"}, {"formula": "Cu", "share_of_atoms": 0.25}], "energy_above_that_mixture_meV_per_atom": 38}, "structure": {"cell": {"a": 4.097, "c": 11.249}, "sites": [["Ba", "1a", 0, 0, 0], ["Ba", "1d", "1/3", "2/3", 0.5], ["Ni", "2g", 0, 0, 0.2754], ["Cu", "2h", "1/3", "2/3", 0.2187], ["Si", "2i", "2/3", "1/3", 0.2565]], "relaxed_in": "r²SCAN", "before_relaxation": {"source": "a calculated one from the Open Quantum Materials Database", "space_group": "P-6m2", "cell": {"a": 4.108, "c": 11.249}, "sites": [["Ba", "1a", 0, 0, 0], ["Ba", "1d", "1/3", "2/3", 0.5], ["Ni", "2g", 0, 0, 0.2774], ["Cu", "2h", "1/3", "2/3", 0.2167], ["Si", "2i", "2/3", "1/3", 0.2574]]}}, "notes_on_the_results": {"notes": ["No lower state came from starting with parallel or opposed spins. The first, coarse run had moments, which died in the relaxation."]}, "run_times": {"relaxation_and_ground_state": ["The learned potential PET-OMat, first guess at the structure, which DFT may not use (8 atoms): 10 s on 4 vCPUs (AMD EPYC).", "r²SCAN single point, 10 runs: from 18 s (8 atoms, 400 k-points, light settings) to 73 s (16 atoms, 162 k-points, spin-polarised, light settings) on 4 vCPUs (Intel Xeon), summing to 6.5 min.", "r²SCAN single point, 2 runs (16 atoms, 200 k-points, spin-polarised, light settings): 63 to 89 s each on 16 vCPUs (Intel Xeon).", "r²SCAN relaxation, 2 runs (8 atoms, 324 k-points, spin-polarised, 4 steps): 23 to 24 s each on 16 vCPUs (Intel Xeon).", "r²SCAN single point with band energies (8 atoms, 400 k-points, bands at 128 k-points): 76 s on 4 vCPUs (Intel Xeon).", "Together these used 85 vCPU-minutes."]}}